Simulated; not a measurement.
{"formula": "Ba2CoRuO6", "space_group": "I4/mmm", "property": "electric field gradients and quadrupole couplings", "method": {"name": "r²SCAN+U (U = 2.3 eV on Co)", "program": "dft", "known_error": "In our tests on 74 crystals, none a known magnet or with a U, 83 quadrupole couplings lay typically 10% from the measured ones, but small ones can be far off, and in four salts with nearly degenerate d orbitals Fe's Mössbauer splittings were mostly 1.6 to 3 times too large."}, "notes": ["The gradients are for atoms at rest. Vzz is the tensor's principal value of largest size. A coupling is the size of eQVzz/h, for the isotope's tabulated quadrupole moment Q (Stone, IAEA, INDC(NDS)-0833, 2021). A site's number counts its element's sites in the structure's order.", "The gradients are those of the magnetic state, whose order, uneven filling of the orbitals or slight distortion can give a site a gradient or an asymmetry that the structure's symmetry forbids. Where it makes a site's atoms differ, the largest is given. An NQR line leaves out the hyperfine field of that order, which would split it.", "The remaining notes are on the crystal's structure and ground state.", "r²SCAN+U can choose the wrong magnetic order, or give one to a crystal that really has none.", "With a U, an order of the d orbitals can distort a crystal far more than it really does."], "caution": "Some of these results are doubtful; see the notes after them.", "structure": {"cell": {"a": 5.756, "c": 7.836}, "sites": [["Ba", "4d", 0, 0.5, 0.25], ["Co", "2a", 0, 0, 0], ["Ru", "2b", 0, 0, 0.5], ["O", "4e", 0, 0, 0.2523], ["O", "8h", 0.2619, 0.2619, 0]], "relaxed_in": "r²SCAN+U (U = 2.3 eV on Co)", "starting_structure": "a calculated one from the Alexandria database"}, "values": {"sites": {"Ba": {"Vzz_1e21_V_per_m2": 2.26, "asymmetry": 0.23, "isotope": "137Ba", "quadrupole_coupling_size_MHz": 12.9, "highest_NQR_line_MHz": 6.5}, "Co": {"Vzz_1e21_V_per_m2": -7.88, "asymmetry": 0.79, "Vzz_axis": "at right angles to c", "isotope": "59Co", "quadrupole_coupling_size_MHz": 80.0, "highest_NQR_line_MHz": 16.0}, "Ru": {"Vzz_1e21_V_per_m2": -7.16, "asymmetry": 0.08, "isotope": "101Ru", "quadrupole_coupling_size_MHz": 79.6, "highest_NQR_line_MHz": 23.9}, "O1": {"Vzz_1e21_V_per_m2": 6.84, "asymmetry": 0.69, "isotope": "17O", "quadrupole_coupling_size_MHz": 4.23, "highest_NQR_line_MHz": 1.18}, "O2": {"Vzz_1e21_V_per_m2": 7.68, "asymmetry": 0.09, "isotope": "17O", "quadrupole_coupling_size_MHz": 4.76, "highest_NQR_line_MHz": 1.42}}}, "ground_state": {"method": "r²SCAN+U", "program": "dft", "energy_above_hull_meV_per_atom": 38, "magnetic_order": "antiferromagnetic"}, "notes_on_the_results": {"notes": ["By Löwdin's projections, Co's d orbitals hold 7.10 electrons, and dxy + dx²−y² − (dxz + dyz)/2 − dz² is −0.39, with z along the axis of Vzz. These counts move charge from anions to cations, so they compare only between sites with like neighbours, and to about 0.03 electron. A positive imbalance makes Vzz more positive, but uneven p orbitals, which aren't counted, often outweigh it.", "At Ba, Ru, O1 and O2, a coarser mesh of k-points may change the gradient by up to a quarter, or by 0.04 × 10²¹ V/m² where it is small.", "The remaining notes are on the crystal's structure and ground state.", "The crystal's relaxation began in space group Fm-3m with 10 atoms in the primitive cell, and didn't keep that symmetry.", "The crystal lies 38 meV per atom above another structure of this formula, one from our own calculations in space group C2/m.", "Against the structure on which the magnetic orders were first compared, the lowest one's relaxation strains the crystal by up to 2.7% and shifts atoms by up to 0.06 Å.", "The electrons with a U may settle in several states, and this is the lowest that a search found in this cell.", "The crystal comes out as a metal with its U, which suits insulators: a U favours moments, and an order of charges or orbitals that would open a gap can be missed.", "The ground state leaves out spin–orbit coupling, which is strong on Ru, and can change or remove the moments, and with them the order and any gap."]}, "run_times": {"this_property": ["r²SCAN+U single point with electric field gradients, 2 runs (20 atoms, spin-polarised): 36 s (350 k-points) and 2.6 min (756 k-points) on 16 vCPUs.", "r²SCAN+U single point (20 atoms, 392 k-points, spin-polarised): 90 s on 16 vCPUs (AMD EPYC).", "Together these used 75 vCPU-minutes."]}}